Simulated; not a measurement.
{"formula": "Ca2ZnMoO6", "space_group": "P2_1/c", "property": "infrared spectrum", "method": {"name": "r²SCAN, from the harmonic vibrations at Γ and the Born charges", "program": "dft", "known_error": "In our tests of r²SCAN on 200 measured infrared and Raman lines of 41 crystals, half of the frequencies were within 1.6% and nine in ten within 7%, soft ones worst, but no intensity was compared with a measurement."}, "notes": ["By symmetry, the optical modes are 12Ag + 12Bg, seen in Raman spectra alone; and 17Au + 16Bu, seen in infrared spectra alone.", "Only a few kinds of bond are examined in naming a mode's motion, so it may also stretch others.", "The lines are at their harmonic, transverse frequencies. Stability away from Γ wasn't calculated. Intensities are areas, averaged over directions and for a mole of the formula as it's written. A relative one has the largest as 100, and is null where symmetry forbids the line. Brackets give the direction of the field that is absorbed. Only the main shares of the kinetic energy are given.", "The remaining notes are on the crystal's structure and ground state.", "The gap in r²SCAN is typically 20 to 30% too narrow, by our tests."], "caution": "Some of these results are doubtful; see the notes after them.", "structure": {"cell": {"a": 5.393, "b": 5.59, "c": 9.36, "beta": 124.9}, "sites": [["Ca", "4e", 0.2341, 0.0569, 0.7476], ["Zn", "2a", 0, 0, 0], ["Mo", "2d", 0.5, 0, 0.5], ["O", "4e", 0.1667, 0.1906, 0.4546], ["O", "4e", 0.2618, 0.716, 0.4483], ["O", "4e", 0.3533, 0.03, 0.2599]], "relaxed_in": "r²SCAN", "starting_structure": "a calculated one from the Alexandria database"}, "values": {"infrared_active_lines": 33, "strongest_line_cm-1": 359, "its_intensity_km_per_mol": 1324, "total_intensity_km_per_mol": 12196, "highest_polar_longitudinal_frequency_cm-1": 753, "lines": [{"frequency_cm-1": 94, "symmetry": "Au (∥ b)", "relative_intensity": 0, "raman_active": false, "kinetic_energy": "Mo 42%, Ca 22%, O 20%"}, {"frequency_cm-1": 110, "symmetry": "Bu (⊥ b)", "relative_intensity": 3, "raman_active": false, "kinetic_energy": "Mo 42%, Zn 38%"}, {"frequency_cm-1": 124, "symmetry": "Au (∥ b)", "relative_intensity": 19, "raman_active": false, "kinetic_energy": "Zn 60%, Ca 20%"}, {"frequency_cm-1": 132, "symmetry": "Bu (⊥ b)", "relative_intensity": 5, "raman_active": false, "kinetic_energy": "Zn 43%, Ca 41%"}, {"frequency_cm-1": 135, "symmetry": "Au (∥ b)", "relative_intensity": 0, "raman_active": false, "kinetic_energy": "Zn 60%, Mo 19%, Ca 15%"}, {"frequency_cm-1": 147, "symmetry": "Au (∥ b)", "relative_intensity": 1, "raman_active": false, "kinetic_energy": "Ca 60%, Zn 25%"}, {"frequency_cm-1": 152, "symmetry": "Bu (⊥ b)", "relative_intensity": 51, "raman_active": false, "kinetic_energy": "O 48%, Zn 25%, Ca 24%"}, {"frequency_cm-1": 155, "symmetry": "Ag", "relative_intensity": null, "raman_active": true, "kinetic_energy": "O 75%, Ca 25%"}, {"frequency_cm-1": 162, "symmetry": "Bu (⊥ b)", "relative_intensity": 70, "raman_active": false, "kinetic_energy": "Zn 50%, O 29%, Ca 20%"}, {"frequency_cm-1": 164, "symmetry": "Au (∥ b)", "relative_intensity": 41, "raman_active": false, "kinetic_energy": "Zn 56%, O 20%"}, {"frequency_cm-1": 169, "symmetry": "Bg", "relative_intensity": null, "raman_active": true, "kinetic_energy": "Ca 67%, O 33%"}, {"frequency_cm-1": 174, "symmetry": "Ag", "relative_intensity": null, "raman_active": true, "kinetic_energy": "Ca 84%, O 16%"}, {"frequency_cm-1": 186, "symmetry": "Bu (⊥ b)", "relative_intensity": 33, "raman_active": false, "kinetic_energy": "Zn 68%, O 15%"}, {"frequency_cm-1": 188, "symmetry": "Ag", "relative_intensity": null, "raman_active": true, "kinetic_energy": "Ca 86%"}, {"frequency_cm-1": 196, "symmetry": "Au (∥ b)", "relative_intensity": 2, "raman_active": false, "kinetic_energy": "O 66%, Ca 25%"}, {"frequency_cm-1": 200, "symmetry": "Bg", "relative_intensity": null, "raman_active": true, "kinetic_energy": "O 64%, Ca 36%"}, {"frequency_cm-1": 203, "symmetry": "Bu (⊥ b)", "relative_intensity": 42, "raman_active": false, "kinetic_energy": "Ca 50%, O 40%"}, {"frequency_cm-1": 213, "symmetry": "Au (∥ b)", "relative_intensity": 5, "raman_active": false, "kinetic_energy": "O 32%, Zn 26%, Mo 23%"}, {"frequency_cm-1": 214, "symmetry": "Bg", "relative_intensity": null, "raman_active": true, "kinetic_energy": "O 74%, Ca 26%"}, {"frequency_cm-1": 218, "symmetry": "Bg", "relative_intensity": null, "raman_active": true, "kinetic_energy": "Ca 52%, O 48%"}, {"frequency_cm-1": 239, "symmetry": "Bu (⊥ b)", "relative_intensity": 6, "raman_active": false, "kinetic_energy": "Ca 38%, O 27%, Mo 24%"}, {"frequency_cm-1": 242, "symmetry": "Au (∥ b)", "relative_intensity": 44, "raman_active": false, "kinetic_energy": "Ca 44%, Mo 23%, O 22%"}, {"frequency_cm-1": 255, "symmetry": "Bg", "relative_intensity": null, "raman_active": true, "kinetic_energy": "Ca 80%, O 20%"}, {"frequency_cm-1": 256, "symmetry": "Ag", "relative_intensity": null, "raman_active": true, "kinetic_energy": "Ca 73%, O 27%"}, {"frequency_cm-1": 264, "symmetry": "Ag", "relative_intensity": null, "raman_active": true, "kinetic_energy": "O 85%, Ca 15%"}, {"frequency_cm-1": 267, "symmetry": "Au (∥ b)", "relative_intensity": 6, "raman_active": false, "kinetic_energy": "O 82%"}, {"frequency_cm-1": 289, "symmetry": "Bu (⊥ b)", "relative_intensity": 4, "raman_active": false, "kinetic_energy": "O 81%"}, {"frequency_cm-1": 296, "symmetry": "Bg", "relative_intensity": null, "raman_active": true, "kinetic_energy": "O 68%, Ca 32%"}, {"frequency_cm-1": 296, "symmetry": "Au (∥ b)", "relative_intensity": 0, "raman_active": false, "kinetic_energy": "O 78%"}, {"frequency_cm-1": 307, "symmetry": "Bu (⊥ b)", "relative_intensity": 12, "raman_active": false, "kinetic_energy": "O 55%, Mo 24%, Ca 17%"}, {"frequency_cm-1": 319, "symmetry": "Ag", "relative_intensity": null, "raman_active": true, "kinetic_energy": "O 85%, Ca 15%"}, {"frequency_cm-1": 322, "symmetry": "Au (∥ b)", "relative_intensity": 12, "raman_active": false, "kinetic_energy": "O 58%, Mo 23%"}, {"frequency_cm-1": 342, "symmetry": "Au (∥ b)", "relative_intensity": 72, "raman_active": false, "kinetic_energy": "O 45%, Mo 39%"}, {"frequency_cm-1": 346, "symmetry": "Bu (⊥ b)", "relative_intensity": 92, "raman_active": false, "kinetic_energy": "O 54%, Mo 38%"}, {"frequency_cm-1": 348, "symmetry": "Bu (⊥ b)", "relative_intensity": 0, "raman_active": false, "kinetic_energy": "O 63%, Mo 22%"}, {"frequency_cm-1": 359, "symmetry": "Bu (⊥ b)", "relative_intensity": 100, "raman_active": false, "kinetic_energy": "O 57%, Mo 26%"}, {"frequency_cm-1": 403, "symmetry": "Ag", "relative_intensity": null, "raman_active": true, "kinetic_energy": "O 98%"}, {"frequency_cm-1": 416, "symmetry": "Au (∥ b)", "relative_intensity": 14, "raman_active": false, "kinetic_energy": "O 68%, Mo 21%"}, {"frequency_cm-1": 417, "symmetry": "Bg", "relative_intensity": null, "raman_active": true, "kinetic_energy": "O 98%"}, {"frequency_cm-1": 434, "symmetry": "Bu (⊥ b)", "relative_intensity": 1, "raman_active": false, "kinetic_energy": "O 79%"}, {"frequency_cm-1": 450, "symmetry": "Au (∥ b)", "relative_intensity": 2, "raman_active": false, "kinetic_energy": "O 88%"}, {"frequency_cm-1": 451, "symmetry": "Ag", "relative_intensity": null, "raman_active": true, "kinetic_energy": "O 100%"}, {"frequency_cm-1": 464, "symmetry": "Ag", "relative_intensity": null, "raman_active": true, "kinetic_energy": "O 100%"}, {"frequency_cm-1": 469, "symmetry": "Bg", "relative_intensity": null, "raman_active": true, "kinetic_energy": "O 98%"}, {"frequency_cm-1": 476, "symmetry": "Bg", "relative_intensity": null, "raman_active": true, "kinetic_energy": "O 99%"}, {"frequency_cm-1": 518, "symmetry": "Ag", "relative_intensity": null, "raman_active": true, "kinetic_energy": "O 100%", "motion": "stretches Mo–O"}, {"frequency_cm-1": 528, "symmetry": "Ag", "relative_intensity": null, "raman_active": true, "kinetic_energy": "O 100%", "motion": "stretches Mo–O"}, {"frequency_cm-1": 535, "symmetry": "Bg", "relative_intensity": null, "raman_active": true, "kinetic_energy": "O 100%", "motion": "stretches Mo–O"}, {"frequency_cm-1": 562, "symmetry": "Bu (⊥ b)", "relative_intensity": 17, "raman_active": false, "kinetic_energy": "O 90%", "motion": "stretches Mo–O"}, {"frequency_cm-1": 565, "symmetry": "Au (∥ b)", "relative_intensity": 94, "raman_active": false, "kinetic_energy": "O 94%", "motion": "stretches Mo–O"}, {"frequency_cm-1": 579, "symmetry": "Bu (⊥ b)", "relative_intensity": 91, "raman_active": false, "kinetic_energy": "O 95%", "motion": "stretches Mo–O"}, {"frequency_cm-1": 586, "symmetry": "Au (∥ b)", "relative_intensity": 0, "raman_active": false, "kinetic_energy": "O 89%", "motion": "stretches Mo–O"}, {"frequency_cm-1": 591, "symmetry": "Bu (⊥ b)", "relative_intensity": 81, "raman_active": false, "kinetic_energy": "O 91%", "motion": "stretches Mo–O"}, {"frequency_cm-1": 619, "symmetry": "Au (∥ b)", "relative_intensity": 0, "raman_active": false, "kinetic_energy": "O 82%, Mo 17%", "motion": "stretches Mo–O"}, {"frequency_cm-1": 698, "symmetry": "Bg", "relative_intensity": null, "raman_active": true, "kinetic_energy": "O 98%", "motion": "stretches Mo–O"}, {"frequency_cm-1": 768, "symmetry": "Bg", "relative_intensity": null, "raman_active": true, "kinetic_energy": "O 99%", "motion": "stretches Mo–O"}, {"frequency_cm-1": 788, "symmetry": "Ag", "relative_intensity": null, "raman_active": true, "kinetic_energy": "O 100%", "motion": "stretches Mo–O"}]}, "ground_state": {"method": "r²SCAN", "program": "dft", "energy_above_hull_meV_per_atom": 33, "magnetic_order": "none"}, "notes_on_the_results": {"notes": ["The second strongest line, at 565 cm⁻¹, is 94% as strong as the strongest, so a small error could make them change places.", "The Born charges, as means over directions and each element's atoms, are 2.46 for Ca, 3.08 for Zn, 7.66 for Mo and −2.61 for O. A line's dipole needn't follow from the mean Born charges, since their principal values run from −4.46 to −1.64 for O."]}, "run_times": {"this_property": ["r²SCAN DFPT Γ-point phonons, permittivity and Born charges with their ground state (20 atoms, 72 k-points, further k-points of its own for the field's response): 93 s on 16 vCPUs (Intel Xeon)."]}}